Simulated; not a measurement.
{"formula": "Th(NO3)2(OH)2·2H2O", "space_group": "C2/c", "property": "Bader charges", "method": {"name": "r²SCAN+rVV10, with Bader's analysis of the density", "program": "our DFT code", "known_error": "In our tests on over 100 crystals, our DFT code's and VASP's mean charges of an element differed by 0.01 e in the median, and by about 0.3 e at most, in perchlorates, where our DFT code's match a calculation with all the electrons."}, "notes": ["Sites are numbered by element in the order of the structure's list, and are given only where an element's atoms differ by 0.05 e or more.", "A Bader charge is not an oxidation state: in a salt it's usually smaller, and in an alloy it also counts how the atoms share the space.", "Our own script averages the atoms' charges, and gives any maximum of the density on a bond between two like atoms of a non-metal or metalloid to those atoms.", "The values leave out spin–orbit coupling.", "The remaining notes are on the crystal's structure and ground state.", "The gap in r²SCAN+rVV10 is typically 20 to 30% too narrow, by our tests."], "structure": {"cell": {"a": 13.935, "b": 9.021, "c": 5.808, "beta": 102.33}, "sites": [["Th", "4e", 0, 0.1494, 0.25], ["N", "8f", 0.1689, 0.3697, 0.159], ["H", "8f", 0.0799, 0.3903, 0.6239], ["H", "8f", 0.1496, 0.0636, 0.9675], ["H", "8f", 0.1642, 0.274, 0.6594], ["O", "8f", 0.0784, 0.4013, 0.1364], ["O", "8f", 0.0862, 0.032, 0.9929], ["O", "8f", 0.0927, 0.2839, 0.6224], ["O", "8f", 0.1973, 0.247, 0.2516], ["O", "8f", 0.2245, 0.4569, 0.0914]], "relaxed_in": "r²SCAN+rVV10", "starting_structure": "a measured one from the Crystallography Open Database"}, "values": {"mean_charges_e": {"Th": 2.92, "N": 0.9, "H": 0.63, "O": -0.85}, "charges_of_unlike_sites_e": {"O1": -0.62, "O2": -1.3, "O3": -1.24, "O4": -0.58, "O5": -0.52}, "mean_basin_volumes_Å3": {"Th": 17.1, "N": 5.4, "H": 1.7, "O": 14.0}}, "ground_state": {"method": "r²SCAN+rVV10", "program": "our DFT code", "energy_above_hull_meV_per_atom": 0, "magnetic_order": "none"}, "run_times": {"this_property": ["Our DFT code, r²SCAN+rVV10 single point with Bader charges (38 atoms, 112 k-points): 19 s on 16 vCPUs (AMD EPYC)."]}}